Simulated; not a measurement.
{"material": "amorphous SiO₂/largely crystalline HfO₂ with an oxide layer of 75% Sr and 25% Ti", "family": "dipole layers between amorphous silica and largely crystalline hafnia", "design": {"dopant": "Ti", "codopant": "Sr", "share": 75}, "added_cations_1e14_per_cm2": {"Sr": 5.44, "Ti": 1.81}, "method": "Learned potentials made this structure. NEP89 quenched the two films, and PET-MAD relaxed them, and then, with every mass set to 25 u, melted the middle of the stack at 5000 K, held it at 3200 K for 4.5 ps, cooled it to 1400 K in 9 ps and then to 100 K, and relaxed it. r²SCAN at 500 eV (PAW, Γ point, dipole correction) then relaxed it for up to 12 steps, towards 0.12 eV/Å. Atoms tagged 0 stayed where the potentials put them, and those tagged 2 moved as one body. The undoped stacks' and crystalline oxides' values were calculated beforehand in the DFT code, with the same PAW files. A threshold shift is the vacuum step of a blank, which is the same stack with a layer of HfO₂, less this stack's.", "check_against_measurements": "This method missed its check: for six elements, differences between mean shifts were 0.32 V off, where 0.25 was allowed and predicting no change gives 0.44. That supports a large change's direction, and not its size. The other quantities are unchecked. Measured with Sr alone, in other stacks: the most negative of five caps of unknown dose (Kirsch et al., Applied Physics Letters, 2008), whose shifts were 0.25 to 0.6 V in size (Sivasubramani et al., VLSI Symposium 2007). Measured with Ti alone, in other stacks: about +0.25 V for 1 nm of its oxide (Maeng et al., Applied Physics Letters 96, 082905, 2010).", "limits": "There is no silicon channel, gate metal or fixed charge, and the layer was put at the interface by hand. The potentials have no explicit long-range electrostatics. PET-MAD's energies favour large dipoles more than r²SCAN's do, so it probably exaggerates differences between layers. The slab's free faces can set its gap. The melt's height is fixed by an assumed volume for each oxide, which the added thickness mostly repeats.", "note": "This is one small glass. Its step scatters from glass to glass by 0.6 to 1.2 V, depending on the layer, so only the mean of many is a prediction. A state's shares are as the DFT code divides it among the atoms, and another division would give other shares.", "zero_of_the_shifts": "The blank only adds HfO₂ to HfO₂, which should shift nothing, yet its vacuum step lies 0.26 ± 0.05 V from that of the stack with no layer, for an unknown cause. So the zero of these shifts is unsure by about that much, and those from the blank were mostly more negative than the measured ones.", "threshold_shift_of_all_cells_V": {"mean": -0.927, "standard_error": 0.08, "cells": 128, "mean_from_the_stack_with_no_layer": -0.662}, "r2SCAN": {"vacuum_step_hafnia_less_silica_eV": -0.555, "slab_gap_eV": 3.693, "highest_filled_state_shares": {"O": 0.95, "Si": 0.0, "Hf": 0.04, "Sr": 0.01, "Ti": 0.0}, "lowest_empty_state_shares": {"O": 0.25, "Si": 0.0, "Hf": 0.05, "Sr": 0.01, "Ti": 0.69}, "threshold_shift_V": -0.179, "largest_force_left_eV_per_angstrom": 0.081, "dopants": {"Sr": {"effective_coordination_number": 5.31, "oxygen_bond_angstrom": 2.485, "share_of_its_oxygens_on_Si": 0.58, "share_of_its_oxygens_on_Hf": 0.33}, "Ti": {"effective_coordination_number": 4.2, "oxygen_bond_angstrom": 1.87, "share_of_its_oxygens_on_Si": 0.4, "share_of_its_oxygens_on_Hf": 0.4}}, "Si_O_Si_bridges": 43, "oxygens_on_one_Si": 10, "O_O_bonds": 0}, "structure_from_the_learned_potentials": {"cell_angstrom": [10.5, 10.5, 29.0], "elements": "O O Si O O O O O O O Si O O O Si Si O O Si Si O O Si Si O O Si O Si Si O Si Si Si Si Si O Si Si O Si O Si O O O O O Si O O O O O O Si O O O O O O O Si O O Si O O O O O O Hf Hf Hf O O O Hf O O O O O Hf O O O Hf Hf Hf O O O Hf O O O O O Hf O O O O O O O Hf O O O O Hf O Hf O O Hf Hf O O O Hf O O O O O Hf O Hf Hf Hf Hf O Hf O O O Hf O Hf Sr O Ti O O O Sr O O O Ti Sr O O O Sr Sr Sr", "tags": "101000101101001011110110100000111000111111111010111100001000001000010111221122212111221111121222212112122121221211111212211122222221111211122221111111111111111111", "positions_angstrom": [[8.466, 8.855, 10.013], [10.096, 2.97, 6.064], [1.104, 9.573, 11.27], [10.276, 7.886, 8.187], [8.275, 9.634, 7.544], [0.673, 5.413, 7.305], [8.414, 4.949, 10.321], [6.567, 9.819, 5.399], [1.113, 6.345, 9.786], [1.406, 0.363, 12.22], [7.968, 6.648, 6.413], [7.2, 2.674, 17.846], [10.433, 0.871, 7.608], [6.603, 4.826, 8.405], [6.264, 7.009, 12.003], [10.237, 1.318, 6.054], [9.722, 4.735, 13.37], [7.182, 2.231, 12.821], [7.016, 2.133, 11.188], [2.142, 5.4, 10.62], [8.426, 7.992, 5.557], [3.57, 2.508, 11.24], [4.182, 1.225, 15.034], [3.906, 7.888, 7.963], [3.47, 6.281, 10.969], [9.047, 0.356, 5.429], [1.273, 0.52, 8.439], [5.052, 3.951, 6.583], [8.095, 9.594, 5.931], [8.754, 8.41, 8.495], [6.005, 5.976, 13.169], [3.758, 7.842, 10.93], [3.15, 2.743, 9.722], [2.573, 0.771, 5.899], [4.541, 2.48, 7.034], [5.128, 10.182, 6.064], [2.492, 8.708, 11.499], [1.247, 1.166, 13.664], [8.67, 8.883, 11.622], [7.795, 7.612, 12.212], [6.827, 4.932, 9.993], [5.07, 8.178, 11.852], [0.38, 4.075, 12.505], [2.611, 4.271, 9.582], [1.695, 4.995, 12.148], [2.347, 10.496, 7.335], [6.249, 3.633, 10.814], [4.578, 6.407, 7.814], [9.274, 3.602, 10.026], [0.062, 3.61, 10.973], [6.202, 6.313, 10.532], [8.433, 2.275, 10.38], [7.896, 7.128, 7.982], [5.435, 1.147, 6.746], [3.135, 2.264, 6.238], [9.962, 4.317, 7.026], [5.135, 0.698, 13.82], [4.354, 2.448, 8.64], [2.32, 7.533, 7.724], [6.473, 6.124, 6.056], [8.878, 5.3, 6.303], [1.109, 0.936, 5.219], [4.058, 8.475, 9.47], [0.96, 6.769, 8.199], [9.624, 3.639, 8.473], [4.681, 8.892, 6.949], [5.628, 5.337, 7.206], [1.909, 1.792, 9.21], [3.78, 10.468, 5.14], [10.311, 8.754, 11.801], [0.734, 2.686, 13.328], [0.997, 9.974, 9.694], [5.776, 5.675, 21.85], [7.031, 2.173, 23.431], [8.727, 4.022, 18.64], [6.05, 2.147, 19.754], [8.499, 5.677, 22.036], [5.777, 2.173, 21.849], [5.739, 0.424, 23.806], [3.331, 7.562, 18.432], [5.737, 7.43, 23.805], [9.944, 9.1, 18.126], [5.093, 4.79, 17.814], [4.712, 2.179, 18.205], [0.484, 3.925, 23.797], [9.615, 7.425, 22.324], [1.909, 0.414, 19.893], [9.893, 7.422, 20.137], [4.258, 7.498, 16.586], [3.373, 0.497, 18.523], [5.497, 8.958, 16.435], [7.033, 9.172, 23.431], [7.211, 7.415, 19.887], [3.251, 2.176, 22.045], [5.779, 9.17, 21.847], [9.614, 3.925, 22.323], [0.485, 0.424, 23.798], [7.198, 3.902, 20.06], [8.501, 9.174, 22.037], [4.612, 3.956, 20.206], [4.198, 0.15, 16.26], [4.363, 7.428, 22.335], [2.148, 9.226, 17.966], [8.18, 7.423, 23.854], [2.926, 3.925, 23.857], [4.653, 7.224, 19.969], [5.738, 3.927, 23.806], [1.892, 7.537, 19.916], [8.178, 3.925, 23.849], [1.776, 9.174, 23.431], [9.885, 3.916, 20.258], [0.484, 7.425, 23.798], [7.08, 0.415, 19.644], [9.921, 2.472, 18.102], [6.118, 5.628, 19.669], [1.859, 3.912, 20.006], [0.682, 2.14, 19.682], [0.527, 5.669, 21.841], [7.507, 5.632, 18.128], [1.777, 5.673, 23.43], [7.032, 5.675, 23.43], [4.675, 9.312, 18.408], [4.566, 0.566, 20.218], [2.201, 2.193, 18.13], [9.614, 0.426, 22.325], [3.249, 9.178, 22.045], [2.925, 0.426, 23.86], [3.25, 5.677, 22.044], [0.524, 2.173, 21.843], [8.18, 0.424, 23.852], [4.365, 0.426, 22.336], [9.931, 0.462, 20.176], [8.742, 7.349, 18.199], [0.659, 9.241, 19.714], [6.178, 9.126, 19.749], [4.365, 3.928, 22.334], [10.05, 5.61, 18.26], [3.332, 3.84, 18.63], [6.421, 8.941, 14.646], [0.526, 9.17, 21.843], [8.497, 2.174, 22.037], [1.778, 2.175, 23.429], [2.923, 7.425, 23.858], [0.871, 5.751, 19.765], [8.881, 2.652, 14.509], [4.674, 2.716, 15.471], [6.956, 0.056, 13.905], [2.486, 5.688, 18.245], [2.75, 1.336, 14.272], [8.193, 10.105, 12.539], [8.523, 0.509, 17.736], [9.184, 7.392, 16.258], [7.048, 4.15, 15.514], [0.27, 0.456, 14.69], [5.946, 3.516, 16.73], [5.061, 3.756, 13.053], [7.072, 8.8, 17.713], [6.188, 0.88, 10.759], [7.643, 0.747, 15.341], [4.189, 0.29, 11.597], [8.077, 6.247, 14.519], [0.541, 8.893, 16.002]]}, "structure_after_r2SCAN": {"cell_angstrom": [10.5, 10.5, 29.0], "elements": "O O Si O O O O O O O Si O O O Si Si O O Si Si O O Si Si O O Si O Si Si O Si Si Si Si Si O Si Si O Si O Si O O O O O Si O O O O O O Si O O O O O O O Si O O Si O O O O O O Hf Hf Hf O O O Hf O O O O O Hf O O O Hf Hf Hf O O O Hf O O O O O Hf O O O O O O O Hf O O O O Hf O Hf O O Hf Hf O O O Hf O O O O O Hf O Hf Hf Hf Hf O Hf O O O Hf O Hf Sr O Ti O O O Sr O O O Ti Sr O O O Sr Sr Sr", "tags": "101000101101001011110110100000111000111111111010111100001000001000010111221122212111221111121222212112122121221211111212211122222221111211122221111111111111111111", "positions_angstrom": [[8.468, 8.877, 9.993], [10.096, 2.97, 6.064], [1.092, 9.53, 11.218], [10.276, 7.886, 8.187], [8.275, 9.634, 7.544], [0.673, 5.413, 7.305], [8.429, 4.908, 10.337], [6.567, 9.819, 5.399], [1.102, 6.349, 9.778], [1.297, 0.349, 12.142], [7.968, 6.648, 6.413], [7.37, 2.775, 17.488], [10.433, 0.871, 7.608], [6.603, 4.826, 8.405], [6.271, 7.06, 11.976], [10.237, 1.318, 6.054], [9.786, 4.72, 13.351], [7.451, 2.262, 12.757], [7.101, 2.113, 11.167], [2.161, 5.412, 10.574], [8.426, 7.992, 5.557], [3.566, 2.542, 11.219], [4.182, 1.381, 14.845], [3.906, 7.888, 7.963], [3.487, 6.298, 10.893], [9.047, 0.356, 5.429], [1.273, 0.52, 8.439], [5.052, 3.951, 6.583], [8.095, 9.594, 5.931], [8.754, 8.41, 8.495], [5.998, 6.06, 13.156], [3.766, 7.858, 10.898], [3.14, 2.753, 9.707], [2.573, 0.771, 5.899], [4.541, 2.48, 7.034], [5.128, 10.182, 6.064], [2.503, 8.715, 11.492], [1.222, 1.166, 13.577], [8.721, 8.877, 11.591], [7.808, 7.642, 12.17], [6.846, 4.911, 9.993], [5.076, 8.205, 11.79], [0.426, 4.07, 12.468], [2.6, 4.277, 9.53], [1.701, 5.021, 12.087], [2.347, 10.496, 7.335], [6.288, 3.581, 10.783], [4.578, 6.407, 7.814], [9.284, 3.561, 10.016], [0.059, 3.535, 10.974], [6.226, 6.293, 10.533], [8.434, 2.215, 10.241], [7.896, 7.128, 7.982], [5.435, 1.147, 6.746], [3.135, 2.264, 6.238], [9.962, 4.317, 7.026], [5.2, 1.126, 13.618], [4.354, 2.448, 8.64], [2.32, 7.533, 7.724], [6.473, 6.124, 6.056], [8.878, 5.3, 6.303], [1.109, 0.936, 5.219], [4.054, 8.511, 9.447], [0.96, 6.769, 8.199], [9.624, 3.639, 8.473], [4.681, 8.892, 6.949], [5.628, 5.337, 7.206], [1.908, 1.784, 9.212], [3.78, 10.468, 5.14], [10.354, 8.624, 11.725], [0.874, 2.727, 13.3], [1.007, 9.938, 9.65], [5.956, 5.783, 21.446], [7.21, 2.281, 23.027], [8.893, 4.129, 18.259], [6.244, 2.242, 19.384], [8.679, 5.785, 21.633], [5.956, 2.281, 21.445], [5.918, 0.532, 23.402], [3.519, 7.662, 18.042], [5.917, 7.538, 23.402], [10.142, 9.165, 17.739], [5.26, 4.904, 17.459], [4.9, 2.283, 17.84], [0.664, 4.033, 23.394], [9.795, 7.533, 21.92], [2.083, 0.515, 19.526], [10.079, 7.513, 19.74], [4.462, 7.625, 16.209], [3.55, 0.585, 18.168], [5.667, 9.112, 16.074], [7.213, 9.28, 23.027], [7.401, 7.499, 19.501], [3.431, 2.284, 21.642], [5.959, 9.278, 21.444], [9.793, 4.033, 21.919], [0.664, 0.532, 23.395], [7.379, 4.019, 19.685], [8.68, 9.282, 21.634], [4.78, 4.062, 19.808], [4.364, 0.284, 16.019], [4.543, 7.536, 21.932], [2.33, 9.322, 17.593], [8.36, 7.531, 23.45], [3.105, 4.033, 23.454], [4.84, 7.315, 19.58], [5.917, 4.035, 23.402], [2.084, 7.635, 19.531], [8.358, 4.033, 23.446], [1.956, 9.282, 23.027], [10.066, 4.004, 19.851], [0.663, 7.533, 23.395], [7.257, 0.506, 19.271], [10.088, 2.604, 17.649], [6.288, 5.722, 19.28], [2.032, 4.012, 19.613], [0.846, 2.239, 19.273], [0.707, 5.777, 21.438], [7.677, 5.728, 17.702], [1.957, 5.781, 23.026], [7.212, 5.783, 23.027], [4.842, 9.4, 18.068], [4.754, 0.685, 19.831], [2.37, 2.276, 17.75], [9.794, 0.534, 21.921], [3.428, 9.286, 21.642], [3.104, 0.534, 23.457], [3.429, 5.785, 21.64], [0.703, 2.281, 21.44], [8.36, 0.532, 23.449], [4.545, 0.534, 21.933], [10.102, 0.577, 19.743], [8.911, 7.444, 17.843], [0.861, 9.334, 19.318], [6.365, 9.212, 19.369], [4.545, 4.036, 21.93], [10.227, 5.704, 17.861], [3.477, 3.941, 18.242], [6.292, 9.206, 14.192], [0.706, 9.278, 21.44], [8.677, 2.282, 21.633], [1.958, 2.283, 23.026], [3.103, 7.533, 23.455], [1.055, 5.857, 19.365], [9.063, 2.684, 14.621], [4.452, 2.909, 15.328], [7.016, 0.325, 13.605], [2.655, 5.79, 17.848], [2.746, 1.116, 14.131], [8.396, 10.159, 12.468], [8.731, 0.563, 17.408], [9.318, 7.485, 15.895], [6.995, 4.08, 15.105], [0.197, 0.565, 14.624], [5.99, 3.538, 16.45], [5.197, 3.812, 13.048], [7.25, 8.895, 17.337], [6.245, 0.811, 10.963], [7.612, 0.815, 15.165], [4.137, 0.324, 11.619], [8.12, 6.182, 14.387], [0.692, 8.879, 15.625]]}, "run_times": ["melt and quench of 2 cells with the learned potential PET-MAD, 64 runs (162 atoms): 2,042 to 5,028 s each on 4 vCPUs (AMD EPYC, Intel Xeon).", "r²SCAN relaxation, 128 runs (162 atoms): 118 to 1,230 s each on 16 vCPUs (AMD EPYC, Intel Xeon).", "HSE06 single point, 4 runs (162 atoms): 370 to 527 s each on 16 vCPUs (AMD EPYC)."]}